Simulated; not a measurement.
{"formula": "Ba2Ag5Ga5", "space_group": "Amm2", "property": "plasma frequency and Fermi velocity", "method": {"name": "r²SCAN", "program": "The DFT code and BoltzTraP2 26.3.1", "known_error": "In our tests on 28 metals, its plasma frequencies missed the measured ones by 13% in the median and were mostly too high, most of all in the magnets Fe and FeSn, at 1.7 and 2.6 times the measured."}, "notes": ["BoltzTraP2 interpolated the bands from 943 irreducible k-points. The sums over the Fermi surface are at 300 K, without spin–orbit coupling. The plasma frequency is Drude's, unscreened. All electrons are taken to have one mean free path λ, which isn't calculated. Correlations that make electrons heavier are left out."], "values": {"plasma_frequency_eV": 2.95, "rms_fermi_velocity_1e5_m_per_s": 4.67, "resistivity_times_mean_free_path_1e-16_ohm_m2": 28.6, "lowest_plasma_frequency_eV": 2.67, "highest_plasma_frequency_eV": 3.26, "resistivity_times_mean_free_path_along_best_axis_1e-16_ohm_m2": 25.8, "resistivity_times_mean_free_path_along_worst_axis_1e-16_ohm_m2": 32.7}, "structure": {"cell": {"a": 5.535, "b": 10.887, "c": 8.775}, "sites": [["Ba", "2a", 0, 0, 0], ["Ba", "2b", 0.5, 0, 0.3541], ["Ag", "2a", 0, 0, 0.6065], ["Ag", "4d", 0, 0.1972, 0.3912], ["Ag", "4e", 0.5, 0.1889, 0.9467], ["Ga", "2b", 0.5, 0, 0.7527], ["Ga", "8f", 0.2503, 0.2064, 0.6663]], "relaxed_in": "r²SCAN", "starting_structure": "a calculated one, made by putting other elements into a structure from the Materials Project or the Crystallography Open Database and relaxing it with the learned potential PET-OMat"}, "ground_state": {"method": "r²SCAN", "program": "dft", "energy_above_hull_meV_per_atom": 31, "magnetic_order": "none"}, "notes_on_the_results": {"notes": ["The plasma frequency is 3.26 eV along a, 2.89 along b and 2.67 along c, with a root mean square of 2.95. On their own k-mesh, these sums have 0.34 states per eV and atom at the Fermi level.", "The resistivity times λ is 25.8 × 10⁻¹⁶ Ω m² along a, 28.0 along b and 32.7 along c, with a harmonic mean of 28.6."]}, "run_times": {"this_property": ["r²SCAN single point with band energies, 7 runs (12 atoms, 180 k-points): from 12 s (bands at 58 k-points) to 59 s (bands at 943 k-points) on 16 vCPUs (AMD EPYC), summing to 3.9 min.", "BoltzTraP2, band interpolation and Boltzmann transport, 4 runs (12 atoms, 5 bands): from 3 s (58 irreducible k-points) to 6 s (943 irreducible k-points) on 4 vCPUs (Intel Xeon), summing to 16 s.", "Together these used 63 vCPU-minutes."]}}